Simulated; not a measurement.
{"formula": "Sc4Cu2Ga5", "space_group": "P2/m", "property": "optical response and colour of a metal", "method": {"name": "r²SCAN", "program": "dft", "known_error": "In our tests on 21 metals, its reflectance near 633 nm missed the measured one by 4 percentage points in the median, but by 19 to 28 in copper, TiN and AuAl₂, and in an earlier test by 38 in VN."}, "notes": ["The spectrum is that of independent particles, without local fields or spin–orbit coupling. The free electrons' damping isn't calculated, but taken as 0.1 eV. The transitions between bands are smeared by 0.1 eV, and their lifetimes, which would smooth peaks and dips, are left out.", "A reflectance is a flat surface's at normal incidence, and the colour is that of its mirror reflection in daylight. They and ε are means over polarisations. The film is free-standing and has that mean ε, and the sunlight is AM1.5G. The sphere is far smaller than the wavelength, and a value for a range is a mean over photon energy.", "The lowest plasmon is taken as the first energy at which ε₁ rises through zero with an ε₂ under 2, or under 5 if that zero is sharp. The strongest peak of energy loss can lie far higher. Over 8 eV ε₁ often grazes zero, so the plasmon can be many eV wide, and another zero could have counted. Its energy hasn't been tested against measurement."], "values": {"unscreened_plasma_energy_of_free_electrons_eV": 4.25, "least_unscreened_plasma_energy_over_polarisations_eV": 3.45, "polarisation_of_plasmon_and_onset": "in the direction in which the crystal conducts best", "lowest_plasmon_eV": 14.08, "interband_onset_eV": null, "reflectance_percent": {"450 nm": 48, "550 nm": 49, "633 nm": 52, "650 nm": 52}, "permittivity_at_633_nm": {"ε1": -1.6, "ε2": 16}, "interband_ε2": {"0.5 eV": 75, "0.75 eV": 51, "1 eV": 34, "1.25 eV": 21, "1.5 eV": 18, "2 eV": 16, "3 eV": 14, "5 eV": 9.7}, "plasmonic_quality_−ε1/ε2_at_633_nm": 0.1, "colour_CIELAB": {"L*": 76, "a*": 2, "b*": 1, "C*": 3}, "sunlight_absorbed_by_an_opaque_piece_percent": 40, "daylight_through_a_10_nm_film_percent": 30, "width_of_hyperbolic_range_eV": 0.0, "absorption_of_a_small_sphere_in_water_um2_per_um3": {"400 to 700 nm": 17, "700 to 1350 nm": 6.1}, "mean_interband_ε2_from_800_to_2500_nm": 37}, "structure": {"cell": {"a": 6.783, "b": 3.222, "c": 8.818, "beta": 94.43}, "sites": [["Sc", "2m", 0.2388, 0, 0.5594], ["Sc", "2m", 0.3277, 0, 0.1211], ["Cu", "2n", 0.4367, 0.5, 0.3659], ["Ga", "1b", 0, 0.5, 0], ["Ga", "2n", 0.062, 0.5, 0.3033], ["Ga", "2n", 0.3157, 0.5, 0.8374]], "relaxed_in": "r²SCAN", "starting_structure": "a calculated one from the Alexandria database"}, "ground_state": {"method": "r²SCAN", "program": "dft", "energy_above_hull_meV_per_atom": 121, "magnetic_order": "none"}, "notes_on_the_results": {"notes": ["The free electrons' plasma energy is 4.25 eV (5.2 along b, 3.9 at 22° from a and 3.4 at 26° from c). The plasmon is given for light polarised in the direction in which the crystal conducts best. That polarisation's ε₁ first rises through zero at 2.07 eV, but with an ε₂ of 12 that is too damped to count as a plasmon. The lowest zero that is sharp, or has little loss, is the plasmon at 14.08 eV.", "For light polarised in the direction in which the crystal conducts best, the ε₂ of the transitions between bands is already over 1 at 0.3 eV, the lowest energy that is looked at, so no onset is given. A clear window, in which it stays under 1 just above the plasmon, is looked for only where the plasmon lies under 5 eV.", "At 633 nm, depending on the polarisation, the reflectance runs from 47 to 55%, a contrast of 7 points by the unrounded values.", "The absorption of a small sphere of it in water has no strong, clear peak between 0.5 and 5 eV, but rises to 56 μm² per μm³ by 5 eV. The sphere's plasmon needs ε₁ near −3.5 and a small ε₂.", "From 2.08 eV to 3.66 eV, ε₁ is negative for one polarisation and positive for another. But to count as hyperbolic it has to be larger in size than ε₂ in both, and no such range is 0.05 eV wide. Within that stretch it comes nearest at 2.39 eV, where ε is −2.4 + 13i at 9° from c and 2.8 + 15i nearly perpendicular to the bc plane."]}, "run_times": {"this_property": ["r²SCAN single point with independent-particle optics (11 atoms, 320 k-points, 160-point k-mesh for the optics, 154 bands, k·p interpolation between the k-points): 72 s on 16 vCPUs (Intel Xeon)."]}}